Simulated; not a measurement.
{"subject": "Diffusion of one Hf adatom at a B step (with a triangular microfacet) of Pd(111)", "series": ["Adatoms at a B step (with a triangular microfacet) of Pd(111), in which the adatom changes", "Hf adatoms at a B step (with a triangular microfacet) of metals' close-packed faces, in which the substrate's metal changes"], "substrate": "The cell has Pd₉₆ and one adatom, in 10.96 × 12.85 Å at 90°, and is 24.9 Å high. It was cut from the fcc crystal (a = 3.875 Å in PBEsol), with close-packed rows along x, and its lowest 48 atoms are held. The slab is the vicinal (3 3 2) face, whose straight steps have no kinks and lie only five or six rows apart. The clean slab was relaxed in each semilocal method, also from one random shake, which found nothing lower by over 0.02 eV. No other reconstruction was tried, whatever the real face does.", "method": {"PBEsol": "Plane-wave PAW in the DFT code, with a cutoff of 420 eV (the middle of a smooth one), 3 × 3 k-points centred on Γ, Gaussian smearing of 0.15 eV extrapolated to zero, and a dipole correction. Sites and saddles were run without spin, unless a test of each found a lower magnetic state. Each site and saddle is converged to 0.03 eV/Å on DFT's own forces, and each saddle's DFT curvature along its path is negative or nearly zero, unless a doubt says otherwise. Forces had an SCF tolerance of 1e-6 eV an atom, which is looser than the default. Each energy had the default, and the program's search for lower electronic states. In a magnetic slab that search keeps the order of the slab's moments.", "r²SCAN+rVV10": "Converged in the same way at its own lattice constant (+0.4%), with a cutoff of 450 eV. PBEsol's points didn't give its barriers, so it had a search of its own, from those paths.", "RPBE": "Converged in the same way at its own lattice constant (+2.7%), with a cutoff of 420 eV. PBEsol's points didn't give its barriers, so it had a search of its own, from those paths.", "search": "The learned potential PET-MAD-S v1.6.0 and then PET-OMAD-S v1.0.0, corrected to this case's 32 PBEsol points, proposed the structures. From 18 unlike places it found 5 sites and traced 4 paths between sites, and 1 exchange with one surface atom, of which DFT followed the lowest if it came within about 0.6 eV of the hops. Every energy here is DFT's, but which sites a saddle joins, and the stability of each point in other directions, rest on that corrected potential.", "left_out": "The energies have no zero-point or thermal part, and no spin–orbit coupling. The cell is neutral, and the surface has no defects but those named."}, "known_errors": ["Against 5 measured barriers along steps, r²SCAN+rVV10's median error is 35% (0.27 eV), and against 10 measured Ehrlich–Schwoebel barriers it is 0.15 eV (120% of their mean size), with 0.68 eV the worst. PBEsol's are 39% and 136%, and RPBE's 30% and 98%. Always guessing the median measured value would err by 18% and 0.05 eV (44%), so both miss our marks. It was noticed afterwards that one measured descent probably counts from a trap at the step's brink. Counted so, r²SCAN+rVV10's median error falls to 0.10 eV (85%), which still misses. Real steps have kinks, at which descent can be easier. On flat faces, mostly of metals, r²SCAN+rVV10's barriers have a median error of 26% against 87 measurements, which misses our mark of 20%.", "Against 26 measured adsorption energies of metal atoms, nearly all on metals, r²SCAN+rVV10's median error is 26% (0.53 eV; always guessing the measured median gives 15%), and it binds too strongly in 21. That misses our mark of 10%.", "A harder search from other starts, begun on another potential, was made for 7 random cases of this sort (1 slower one had not ended, and may do worse). It changed none of 27 barriers by over 0.03 eV, and 1 more had a value in only one of the searches. Rearranged structures are only met by chance, and it met one over 0.1 eV below the usual search's lowest in none of those cases.", "In 4 random cases at steps, one more layer with a finer k-mesh and more vacuum changed barriers by a mean of 0.02 eV (4% of their mean size) and at most 0.05 eV, and adsorption energies by a mean of 0.01 eV (1% or less of their mean size) and at most 0.01 eV. It changed one case's Ehrlich–Schwoebel barriers by more, from +0.09 to -0.06 eV by a hop, and from -0.07 to -0.16 by exchange. Wider terraces weren't tried. "], "meanings": "An adsorption energy is from the clean slab and the free atom, and is negative where the atom binds. The terrace's hop runs along the step, between the first and second rows behind the edge's own. A barrier for descending counts from the lowest site at the brink, or from the terrace's if the brink has none. An Ehrlich–Schwoebel barrier is the descent's saddle less that of the terrace's hop. In an exchange the adatom takes the place of an atom of the edge, and pushes it out to the step's foot. Exchange on the terrace and along the foot isn't covered, though on some (100) faces it is the terrace's easier move. Here the descents count from the brink in PBEsol and RPBE, but from the terrace in r²SCAN+rVV10, so those barriers aren't like for like.", "doubts": ["Some of these results are doubtful; see the notes after them."], "energies_eV": {"barrier for hopping on the terrace": {"PBEsol": 0.099, "r²SCAN+rVV10": 0.075, "RPBE": 0.056}, "barrier for hopping along the step's foot": {"PBEsol": 0.456, "r²SCAN+rVV10": 0.501, "RPBE": 0.3}, "barrier for descending by a hop": {"PBEsol": 1.291, "r²SCAN+rVV10": 1.407, "RPBE": 1.238}, "Ehrlich–Schwoebel barrier, by a hop": {"PBEsol": 1.268, "r²SCAN+rVV10": 1.332, "RPBE": 1.197}, "barrier for descending by exchange": {"PBEsol": 0.01, "r²SCAN+rVV10": 0.105, "RPBE": 0.038}, "Ehrlich–Schwoebel barrier, by exchange": {"PBEsol": -0.013, "r²SCAN+rVV10": 0.029, "RPBE": -0.003}, "energy at the step's foot, from the terrace": {"PBEsol": -1.335, "RPBE": -1.233}, "adsorption energy at the step's foot": {"PBEsol": -9.459, "r²SCAN+rVV10": -9.024, "RPBE": -7.935}, "adsorption energy in the rearranged structure": {"PBEsol": -10.032}}, "agreement_between_methods": ["The barrier for hopping along the step's foot spans 0.201 eV among these 3 methods, or 48% of their mean size.", "The adsorption energy at the step's foot spans 1.524 eV among these 3 methods, or 17% of their mean size.", "Of descent by a hop and descent by exchange, descent by exchange is lower in PBEsol, r²SCAN+rVV10 and RPBE."], "rates_per_second": {"about": "At 25, 100, 250 and 400 °C, for crossing one copy of that saddle from the site that its barrier counts from, by transition-state theory with no tunnelling or recrossing. Every method takes PBEsol's prefactors, which treat the adatom alone, on a held slab, as a quantum harmonic oscillator. The prefactors haven't been checked against measurements, and an error of 0.1 eV in a barrier changes a rate 49-fold at 25 °C and 5.6-fold at 400 °C.", "hopping on the terrace": {"prefactor": "2.3e12, 2.3e12, 2.3e12, 2.3e12 (from vibrations of 2.6, 2.8 and 5.1 THz at the site, and 3.3 and 5.0 THz across the saddle)", "note": "The barrier is under 3 kT from 25 °C in r²SCAN+rVV10 and RPBE, and from 250 °C in PBEsol. The motion is then no longer by separate hops, and the rate is only a scale.", "PBEsol": "4.8e10, 1.0e11, 2.5e11, 4.1e11", "r²SCAN+rVV10": "1.2e11, 2.2e11, 4.3e11, 6.2e11", "RPBE": "2.6e11, 4.0e11, 6.5e11, 8.6e11", "fastest_over_slowest": "5.3, 3.8, 2.6, 2.1"}, "hopping along the step's foot": {"prefactor": "1.6e12, 1.6e12, 1.6e12, 1.6e12 (from vibrations of 2.2, 3.1 and 4.3 THz at the site, and 4.1 and 4.4 THz across the saddle)", "PBEsol": "3.1e4, 1.1e6, 6.5e7, 6.2e8", "r²SCAN+rVV10": "5.5e3, 2.8e5, 2.4e7, 2.9e8", "RPBE": "1.4e7, 1.4e8, 2.1e9, 9.1e9", "fastest_over_slowest": "2.5e3, 5.2e2, 86, 32"}, "descending by a hop": {"prefactor": "1.1e12, 1.1e12, 1.1e12, 1.1e12 (from vibrations of 1.2, 3.5 and 5.0 THz at the site, and 4.0 and 4.8 THz across the saddle)", "PBEsol": "1.7e-10, 4.1e-6, 4.1e-1, 2.4e2", "r²SCAN+rVV10": "1.9e-12, 1.1e-7, 3.2e-2, 3.3e1", "RPBE": "1.3e-9, 2.2e-5, 1.3e0, 6.1e2", "fastest_over_slowest": "7.2e2, 1.9e2, 42, 18"}, "descending by exchange": {"prefactor": "2.3e12, 2.3e12, 2.3e12, 2.3e12 (assumed to be that for hopping on the terrace, so these rates may be tenfold off or more)", "note": "The barrier is under 3 kT from 25 °C in PBEsol and RPBE, and from 250 °C in r²SCAN+rVV10. The motion is then no longer by separate hops, and the rate is only a scale.", "PBEsol": "1.5e12, 1.7e12, 1.8e12, 1.9e12", "r²SCAN+rVV10": "3.8e10, 8.6e10, 2.2e11, 3.7e11", "RPBE": "5.2e11, 6.9e11, 9.7e11, 1.2e12", "fastest_over_slowest": "40, 19, 8.2, 5.1"}}, "sites_and_saddles_in_PBEsol": {"terrace site": {"nearest_neighbours_A": "3 Pd at 2.38", "distance_beyond_the_edge's_row_A": -3.88, "height_over_the_edge's_row_A": 1.79, "most_displaced_atom_of_the_slab": "Pd, by 0.15 Å", "adatom's_Bader_charge_e": 1.36, "adatom's_Hirshfeld_moment_muB": 0.0, "change_in_the_work_function_eV": -0.83, "atoms_around_the_adatom_A": "Hf 0.00 0.00 0.00; Pd -1.47 -0.50 -1.79; Pd 1.48 -0.50 -1.79; Pd 0.00 1.96 -1.35; Pd 0.00 -2.77 -2.15; Pd -2.75 1.85 -1.37; Pd 2.75 1.85 -1.37; Pd 0.00 0.74 -3.85"}, "saddle on the terrace": {"energy_over_the_terrace_site_eV": 0.099, "nearest_neighbours_A": "1 Pd at 2.34, 1 Pd at 2.35, 1 Pd at 2.48", "distance_beyond_the_edge's_row_A": -3.24, "height_over_the_edge's_row_A": 1.77, "most_displaced_atom_of_the_slab": "Pd, by 0.24 Å", "adatom's_Bader_charge_e": 1.36, "adatom's_Hirshfeld_moment_muB": 0.0, "change_in_the_work_function_eV": -0.81, "adatom's_rough_share_of_the_motion_along_the_path": 0.55, "atoms_around_the_adatom_A": "Hf 0.00 0.00 0.00; Pd 1.13 1.40 -1.50; Pd -0.45 -1.23 -1.95; Pd -1.72 1.20 -1.33; Pd 2.30 -1.06 -1.75; Pd -0.37 3.58 -1.15; Pd -3.15 -1.10 -1.87; Pd 0.99 0.11 -3.93"}, "site at the brink": {"energy_over_the_terrace_site_eV": 0.076, "nearest_neighbours_A": "2 Pd at 2.34, 1 Pd at 2.63, 1 Pd at 2.71", "distance_beyond_the_edge's_row_A": -2.26, "height_over_the_edge's_row_A": 1.72, "most_displaced_atom_of_the_slab": "Pd, by 0.24 Å", "adatom's_Bader_charge_e": 1.37, "adatom's_Hirshfeld_moment_muB": 0.0, "change_in_the_work_function_eV": -0.82, "atoms_around_the_adatom_A": "Hf 0.00 0.00 0.00; Pd 1.59 0.24 -1.70; Pd -1.59 0.24 -1.70; Pd 0.00 2.39 -1.09; Pd 0.00 -2.01 -1.81; Pd 0.00 1.49 -3.65; Pd 2.78 2.57 -1.27; Pd -2.78 2.57 -1.27; Pd 2.78 -2.11 -1.99; Pd -2.78 -2.11 -1.99"}, "saddle of the descent by a hop": {"energy_over_the_terrace_site_eV": 1.367, "nearest_neighbours_A": "2 Pd at 2.28", "distance_beyond_the_edge's_row_A": 0.84, "height_over_the_edge's_row_A": 1.45, "most_displaced_atom_of_the_slab": "Pd, by 0.21 Å", "adatom's_Bader_charge_e": 1.16, "adatom's_Hirshfeld_moment_muB": 0.0, "change_in_the_work_function_eV": -0.8, "adatom's_rough_share_of_the_motion_along_the_path": 0.91, "atoms_around_the_adatom_A": "Hf 0.00 0.00 0.00; Pd 1.58 -0.54 -1.55; Pd -1.58 -0.54 -1.55; Pd 0.00 -2.77 -1.80; Pd 0.00 0.78 -3.35; Pd 2.77 -2.89 -1.89; Pd -2.78 -2.89 -1.89"}, "saddle of the descent by exchange": {"energy_over_the_terrace_site_eV": 0.086, "nearest_neighbours_A": "2 Pd at 2.34, 1 Pd at 2.49", "distance_beyond_the_edge's_row_A": -1.91, "height_over_the_edge's_row_A": 1.73, "most_displaced_atom_of_the_slab": "Pd, by 0.19 Å", "adatom's_Bader_charge_e": 1.35, "adatom's_Hirshfeld_moment_muB": 0.0, "change_in_the_work_function_eV": -0.84, "adatom's_rough_share_of_the_motion_along_the_path": 0.72, "atoms_around_the_adatom_A": "Hf 0.00 0.00 0.00; Pd 1.55 -0.11 -1.76; Pd -1.55 -0.11 -1.76; Pd 0.00 2.18 -1.19; Pd 0.00 -2.35 -1.94; Pd 2.77 2.23 -1.33; Pd -2.77 2.23 -1.33; Pd 0.00 1.16 -3.73"}, "site at the step's foot": {"energy_over_the_terrace_site_eV": -1.335, "nearest_neighbours_A": "1 Pd at 2.48, 2 Pd at 2.53, 2 Pd at 2.58", "distance_beyond_the_edge's_row_A": 2.32, "height_over_the_edge's_row_A": -0.15, "most_displaced_atom_of_the_slab": "Pd, by 0.17 Å", "adatom's_Bader_charge_e": 1.5, "adatom's_Hirshfeld_moment_muB": 0.0, "change_in_the_work_function_eV": -0.38, "atoms_around_the_adatom_A": "Hf 0.00 0.00 0.00; Pd 0.00 -1.01 -2.26; Pd 1.39 1.34 -1.64; Pd -1.39 1.34 -1.64; Pd 1.37 -2.17 -0.16; Pd -1.38 -2.17 -0.16; Pd 2.75 -0.94 -2.13; Pd -2.75 -0.94 -2.13; Pd 0.00 3.67 -1.33"}, "saddle along the step's foot": {"energy_over_the_terrace_site_eV": -0.879, "nearest_neighbours_A": "1 Pd at 2.39, 1 Pd at 2.40, 2 Pd at 2.52", "distance_beyond_the_edge's_row_A": 2.1, "height_over_the_edge's_row_A": -0.25, "most_displaced_atom_of_the_slab": "Pd, by 0.42 Å", "adatom's_Bader_charge_e": 1.49, "adatom's_Hirshfeld_moment_muB": 0.0, "change_in_the_work_function_eV": -0.36, "adatom's_rough_share_of_the_motion_along_the_path": 0.75, "atoms_around_the_adatom_A": "Hf 0.00 0.00 0.00; Pd 0.00 -2.38 0.21; Pd 0.00 1.69 -1.70; Pd -1.38 -0.79 -1.96; Pd 1.38 -0.79 -1.96; Pd -2.72 -2.10 -0.05; Pd 2.72 -2.10 -0.05; Pd -2.73 1.54 -1.56; Pd 2.73 1.54 -1.56; Pd 0.00 -3.16 -2.45; Pd 0.00 0.35 -4.11"}, "rearranged structure": {"energy_over_the_terrace_site_eV": -1.908, "nearest_neighbours_A": "2 Pd at 2.59, 1 Pd at 2.62, 1 Pd at 2.68, 1 Pd at 2.70, 1 Pd at 2.72, 2 Pd at 2.74", "distance_beyond_the_edge's_row_A": 0.1, "height_over_the_edge's_row_A": -0.04, "most_displaced_atom_of_the_slab": "Pd, by 2.68 Å, with its neighbours 1 Hf at 2.59, 1 Pd at 2.63, 1 Pd at 2.68, 1 Pd at 2.71 Å", "adatom's_Bader_charge_e": 1.63, "adatom's_Hirshfeld_moment_muB": 0.0, "change_in_the_work_function_eV": -0.22, "atoms_around_the_adatom_A": "Hf 0.00 0.00 0.00; Pd -1.28 2.20 0.49; Pd 0.01 -1.14 -2.33; Pd 1.37 1.26 -1.84; Pd -1.38 1.21 -1.95; Pd 2.70 -0.06 0.09; Pd -1.36 -2.34 -0.26; Pd -2.74 -0.05 0.09; Pd 1.37 -2.36 -0.26; Pd 2.74 -1.13 -2.35; Pd -2.74 -1.14 -2.36; Pd 0.02 3.56 -1.43"}}, "clean_surface": {"work_function_eV": {"PBEsol": 5.19, "r²SCAN+rVV10": 5.08, "RPBE": 4.87}, "largest_Hirshfeld_moment_of_an_atom_muB": {"PBEsol": 0.0, "r²SCAN+rVV10": 0.47, "RPBE": 0.37}}, "free_atom": {"moment_muB": {"PBEsol": 2.0, "r²SCAN+rVV10": 2.0, "RPBE": 2.0}}, "notes_on_the_results": {"doubts": ["The search met a structure in which the atom has gone beneath the surface, or displaced or reacted with its atoms, and which is 0.57 eV lower in PBEsol, 0.60 eV lower in r²SCAN+rVV10 and 0.73 eV lower in RPBE. So any barriers are those of a metastable adatom. In PBEsol that structure is the exchange's end.", "The separate search in RPBE gave a lower barrier for hopping along the step's foot. Its saddle isn't quite PBEsol's, so the difference may be a missed path's, and not the functional's.", "For the terrace site, saddle on the terrace, site at the brink, saddle of the descent by a hop, saddle of the descent by exchange, site at the step's foot, saddle along the step's foot, rearranged structure and clean slab, the program warned in PBEsol that it couldn't rule out a lower magnetic state.", "The clean slab is magnetic in r²SCAN+rVV10 (up to 0.47 μB on an atom) and RPBE (up to 0.37 μB on an atom), but not in PBEsol. That magnetism may be an error of the functional, which its values then carry."]}, "run_times": ["r²SCAN+rVV10 relaxation of a bulk metal in the DFT code (1 atoms): 9 s on 8 vCPUs (AMD EPYC).", "r²SCAN+rVV10 relaxation of a clean slab (96 atoms): 2,330 s on 16 vCPUs (Intel Xeon).", "PBEsol relaxation of a bulk metal in the DFT code (1 atoms): 7 s on 8 vCPUs (AMD EPYC).", "PBEsol relaxation of a clean slab, 2 runs (96 atoms): 336 to 835 s each on 16 vCPUs (AMD EPYC, AMD EPYC 9755).", "search for sites and paths on the learned potential PET-MAD-S v1.6.0 (97 atoms): 493 s on 8 vCPUs (AMD EPYC).", "PBEsol single points that steer the search in the DFT code, 5 runs (97 atoms): 16 to 28 s each on one H100.", "search for sites and paths on the learned potential PET-OMAD-S v1.0.0, corrected to the DFT points so far, 5 runs (97 atoms): 124 to 293 s each on 8 vCPUs (AMD EPYC, Intel Xeon).", "PBEsol points that settle a minimum, and its search for lower states, in the DFT code, 4 runs (97 atoms): 55 to 63 s each on one H100.", "PBEsol points that settle a saddle, and its search for lower states, in the DFT code, 4 runs (97 atoms): 55 to 66 s each on one H100.", "PBEsol single point of a clean slab, with the search for lower states, in the DFT code (96 atoms): 1,041 s on 16 vCPUs (AMD EPYC).", "PBEsol states of a free atom in the DFT code (1 atoms): 22 s on 8 vCPUs (AMD EPYC).", "PBEsol single points for the adatom's vibrations in the DFT code, 6 runs (97 atoms): 22 to 34 s each on one H100.", "r²SCAN+rVV10 single point of a clean slab, with the search for lower states, in the DFT code (96 atoms): 1,230 s on 16 vCPUs (AMD EPYC 9755).", "r²SCAN+rVV10 states of a free atom in the DFT code (1 atoms): 61 s on 8 vCPUs (AMD EPYC).", "r²SCAN+rVV10 points that settle a minimum, and its search for lower states, in the DFT code, 4 runs (97 atoms): 46 to 97 s each on one H100.", "r²SCAN+rVV10 points that settle a saddle, and its search for lower states, in the DFT code, 4 runs (97 atoms): 55 to 79 s each on one H100.", "r²SCAN+rVV10 single points that steer the search in the DFT code, 2 runs (97 atoms): 20 to 34 s each on one H100.", "RPBE relaxation of a bulk metal in the DFT code (1 atoms): 12 s on 8 vCPUs (AMD EPYC).", "RPBE relaxation of a clean slab, 2 runs (96 atoms): 258 to 980 s each on 16 vCPUs (AMD EPYC 9755).", "RPBE single point of a clean slab, with the search for lower states, in the DFT code (96 atoms): 571 s on 16 vCPUs (AMD EPYC).", "RPBE states of a free atom in the DFT code (1 atoms): 27 s on 8 vCPUs (AMD EPYC).", "RPBE points that settle a minimum, and its search for lower states, in the DFT code, 6 runs (97 atoms): 35 to 52 s each on one H100.", "RPBE points that settle a saddle, and its search for lower states, in the DFT code, 6 runs (97 atoms): 41 to 101 s each on one H100.", "search for sites and paths on the learned potential PET-OMat-S v1.0.0, corrected to the DFT points so far, 4 runs (97 atoms): 252 to 470 s each on 8 vCPUs (AMD EPYC, Intel Xeon).", "RPBE single points that steer the search in the DFT code, 4 runs (97 atoms): 29 to 31 s each on one H100."]}